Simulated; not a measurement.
{"formula": "Ca2YAg2Al7", "space_group": "R-3m", "property": "orbital make-up of the electronic states", "method": {"name": "r²SCAN, with Löwdin's projections of the states", "program": "our DFT code", "known_error": "In our tests on 61 crystals, our DFT code and VASP agreed within 0.05 eV on a centre and 1 point on a share nine times in ten, but another choice of orbitals often changes a share by 10 to 60% of itself, and typically moves a centre by 0.1 eV, or by 0.3 for an early metal's d and 0.7 for a metal's p."}, "notes": ["Our DFT code projects the states on free atoms' orbitals, made orthogonal by Löwdin's method, and our own script averages over energy, so counts and shares are approximate.", "A shell's centre is the mean energy of the middle 80% of its filled states, over all its element's atoms, and its marks are the means around their 10% and 90% points. Its count includes its share of the bonds, so a formally empty shell has one too.", "Energies are from the Fermi level, and states are counted down to −12 eV, or −17 for Y 4d and Al 3p. A shell may have gaps between its marks, so its centre is a mean and needn't be a level. Weight in a distant band can pull a mark far out, and the centre too.", "Densities of states are of both spins, and are converged to about 5%, except beside narrow peaks and in dips. Those at the Fermi level are averaged over about 0.1 eV, so beside a steep edge they take in its tail.", "The rest of the states lies in shells that aren't named, such as most elements' outer s, or in no orbital, as between the atoms. Most metals' empty p shells aren't projected on, so their neighbours' counts and shares take in part of that weight.", "The empty d shell of Ca is projected on for the shares, and not for the counts.", "The d shells of Ca and Y are wide enough to take in part of the neighbours' states, so their weight in the filled states and at the Fermi level can be too high."], "structure": {"cell": {"a": 5.566, "c": 26.633}, "sites": [["Ca", "6c", 0, 0, 0.1429], ["Y", "3a", 0, 0, 0], ["Ag", "6c", 0, 0, 0.3355], ["Al", "3b", 0, 0, 0.5], ["Al", "18h", 0.1639, 0.8361, 0.2516]], "relaxed_in": "r²SCAN", "starting_structure": "a calculated one from the Open Quantum Materials Database"}, "values": {"filled_shells": {"Y 4d": {"electrons_per_atom": 2.1, "centre_eV": -2.2, "lower_mark_eV": -6.5, "upper_mark_eV": -0.3}, "Ag 4d": {"electrons_per_atom": 9.7, "centre_eV": -5.98, "lower_mark_eV": -6.9, "upper_mark_eV": -4.8}, "Al 3p": {"electrons_per_atom": 2.5, "centre_eV": -3.12, "lower_mark_eV": -7.2, "upper_mark_eV": -0.7}}, "states_at_the_fermi_level_per_eV_per_atom": 0.36, "mean_states_per_eV_per_atom_in_ranges_from_the_fermi_level": {"−1.5 to 0 eV": 0.42, "−0.3 to 0 eV": 0.37, "0 to 0.3 eV": 0.4, "0 to 1.5 eV": 0.33}, "shares_at_the_fermi_level_percent": {"Al 3p": 45, "Ca 3d": 19, "Y 4d": 16, "Ag 4d": 2, "the rest": 18}, "states_at_the_fermi_level_per_eV_per_atom_of_its_element": {"Ca 3d": 0.42, "Y 4d": 0.69, "Ag 4d": 0.047, "Al 3p": 0.28}}, "ground_state": {"method": "r²SCAN", "program": "our DFT code", "energy_above_hull_meV_per_atom": 38, "magnetic_order": "none"}, "notes_on_the_results": {"notes": ["Within 1.5 eV of the Fermi level the density of states, per eV and atom and averaged over about 0.1 eV, is highest (0.58) at the upper end of that range. Within 1.5 eV of the Fermi level it is lowest (0.23) at +0.75 eV."]}, "run_times": {"this_property": ["Our DFT code, r²SCAN single point with density of states, 2 runs (12 atoms, 8×8×8 k-mesh, 14×14×14 k-mesh for the density of states): 28 to 31 s each on 16 vCPUs (AMD EPYC).", "Of these, the runs added for the analysis of the shells (methods run: r²SCAN) used 7.5 vCPU-minutes.", "Of these, the runs added for the analysis of the Fermi level (methods run: r²SCAN) used 8.3 vCPU-minutes.", "A calculation may also rest on runs that weren't added for it."]}}